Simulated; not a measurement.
{"formula": "Rh4Pd5Si4", "space_group": "I4/m", "property": "optical response and colour of a metal", "method": {"name": "r²SCAN", "program": "dft", "known_error": "In our tests on 21 metals, its reflectance near 633 nm missed the measured one by 4 percentage points in the median, but by 19 to 28 in copper, TiN and AuAl₂, and in an earlier test by 38 in VN."}, "notes": ["The spectrum is that of independent particles, without local fields or spin–orbit coupling. The free electrons' damping isn't calculated, but taken as 0.1 eV. The transitions between bands are smeared by 0.1 eV, and their lifetimes, which would smooth peaks and dips, are left out.", "A reflectance is a flat surface's at normal incidence, and the colour is that of its mirror reflection in daylight. They and ε are means over polarisations. The film is free-standing and has that mean ε, and the sunlight is AM1.5G. The sphere is far smaller than the wavelength, and a value for a range is a mean over photon energy.", "The lowest plasmon is taken as the first energy at which ε₁ rises through zero with an ε₂ under 2, or under 5 if that zero is sharp. The strongest peak of energy loss can lie far higher. Over 8 eV ε₁ often grazes zero, so the plasmon can be many eV wide, and another zero could have counted. Its energy hasn't been tested against measurement."], "structure": {"cell": {"a": 9.649, "c": 3.866}, "sites": [["Rh", "8h", 0.1107, 0.401, 0], ["Pd", "2a", 0, 0, 0], ["Pd", "8h", 0.3133, 0.6157, 0], ["Si", "8h", 0.0839, 0.7513, 0]], "relaxed_in": "r²SCAN", "starting_structure": "a calculated one from the Alexandria database"}, "values": {"unscreened_plasma_energy_of_free_electrons_eV": 3.37, "least_unscreened_plasma_energy_over_polarisations_eV": 3.18, "polarisation_of_plasmon_and_onset": "along c", "lowest_plasmon_eV": 18.84, "interband_onset_eV": null, "reflectance_percent": {"450 nm": 48, "550 nm": 53, "633 nm": 56, "650 nm": 56}, "permittivity_at_633_nm": {"ε1": -2.5, "ε2": 19}, "interband_ε2": {"0.5 eV": 92, "0.75 eV": 61, "1 eV": 38, "1.25 eV": 29, "1.5 eV": 24, "2 eV": 19, "3 eV": 12, "5 eV": 6.7}, "plasmonic_quality_−ε1/ε2_at_633_nm": 0.13, "colour_CIELAB": {"L*": 78, "a*": 0, "b*": 5, "C*": 5}, "sunlight_absorbed_by_an_opaque_piece_percent": 40, "daylight_through_a_10_nm_film_percent": 26, "width_of_hyperbolic_range_eV": 0.0, "absorption_of_a_small_sphere_in_water_um2_per_um3": {"400 to 700 nm": 18, "700 to 1350 nm": 5.3}, "mean_interband_ε2_from_800_to_2500_nm": 45}, "ground_state": {"method": "r²SCAN", "program": "dft", "energy_above_hull_meV_per_atom": 98, "magnetic_order": "none"}, "notes_on_the_results": {"notes": ["The free electrons' plasma energy is 3.37 eV (3.2 across c and 3.7 along c). The plasmon is given for light polarised along c, where the crystal conducts best. That polarisation's ε₁ first rises through zero at 4.34 eV, but with an ε₂ of 7.5 that is too damped to count as a plasmon. The lowest zero that is sharp, or has little loss, is the plasmon at 18.84 eV.", "For light polarised along c, the ε₂ of the transitions between bands is already over 1 at 0.3 eV, the lowest energy that is looked at, so no onset is given. A clear window, in which it stays under 1 just above the plasmon, is looked for only where the plasmon lies under 5 eV.", "The absorption of a small sphere of it in water has no strong, clear peak between 0.5 and 5 eV, but rises to 55 μm² per μm³ by 5 eV. The sphere's plasmon needs ε₁ near −3.5 and a small ε₂.", "From 3.83 eV to 4.10 eV, ε₁ is negative for one polarisation and positive for another. But to count as hyperbolic it has to be larger in size than ε₂ in both, and no such range is 0.05 eV wide. Within that stretch it comes nearest at 3.96 eV, where ε is 0.38 + 8.8i across c and −0.58 + 8.1i along c."]}, "run_times": {"this_property": ["r²SCAN single point with independent-particle optics (13 atoms, 375 k-points, 190 bands, k·p interpolation between the k-points): 5.3 min on 4 vCPUs (Intel Xeon)."]}}